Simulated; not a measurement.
{"formula": "HgGa2S4", "space_group": "I-4", "property": "an insulator's optical gap, which is its quasiparticle gap less the exciton's binding", "method": {"name": "G₀W₀ with the Wannier–Mott model, starting from the crystal as relaxed in r²SCAN", "program": "dft", "as_run": ["Optical gap by G₀W₀, with the Wannier–Mott model in place of the Bethe–Salpeter equation, in the DFT code, from r²SCAN's states on its structure from r²SCAN. Spin–orbit coupling, phonons and the ions' screening are left out."], "by_quantity": ["optical gap: G₀W₀ and the Wannier–Mott model, for the lowest exciton, which may be dark or indirect; with the binding by the Wannier–Mott model"], "in_general": "The lowest singlet exciton's binding energy is taken off G₀W₀'s gap from r²SCAN, which copper can make 1 eV too low. Spin–orbit coupling, phonons and the ions' screening are left out. The result missed 45 measured optical gaps above 3 eV by 0.4 eV on average, against HSE06's 0.8. It was 0.3 eV too high in d⁰ and f⁰ oxides under 5 eV, probably partly because our basis is incomplete, and averaged 0.3 too low above 5 eV. The DFT code calculates the quasiparticle levels and solves the equation. Our own scripts extrapolate both in k-points and basis, subtract the binding from the gap, and use the Wannier–Mott formula for an exciton that is too wide.", "caveats": ["No parameter was fitted to measurement, but r²SCAN is G₀W₀'s usual start here because it came nearest to measured gaps in tests, which may have included this crystal."]}, "notes": ["Optical gap by G₀W₀, with the Wannier–Mott model in place of the Bethe–Salpeter equation, in the DFT code, from r²SCAN's states on its structure from r²SCAN. Spin–orbit coupling, phonons and the ions' screening are left out."], "structure": {"cell": {"a": 5.588, "c": 10.26}, "sites": [["Hg", "2a", 0, 0, 0], ["Ga", "2b", 0, 0, 0.5], ["Ga", "2c", 0, 0.5, 0.25], ["S", "8g", 0.2306, 0.2269, 0.6365]], "relaxed_in": "r²SCAN", "starting_structure": "a measured one from the Crystallography Open Database"}, "values": {"optical_gap_by_G₀W₀_and_the_Wannier–Mott_model_in_eV": "2.94 (with the binding by the Wannier–Mott model)", "energy_of_the_lowest_direct_exciton_by_G₀W₀_and_the_Wannier–Mott_model_in_eV": 2.94, "excess_of_the_least_direct_gap_over_the_band_gap_by_G₀W₀_before_the_exciton_in_eV": 0, "binding_energy_of_the_exciton_that_the_optical_gap_counts_in_eV": "0.05 (by the Wannier–Mott model)", "band_gap_by_G₀W₀_before_the_exciton_in_eV": 2.99, "is_found_to_have_a_dark_or_weak_lowest_exciton_with_no_bright_line_within_0.4_eV_(counted_as_no_if_its_brightness_isn't_calculated)": false}, "notes_on_the_results": {"notes": ["Band gap by G₀W₀: 2.99 eV, direct, at Γ. Other k-points, in another valley or along a flat band, lie so near an edge in energy that whether the gap is direct is too close to tell. Taken at face value, the valence band is 0.04 eV lower at a point near k = (0.17, 0, 0.33) than at Γ. Here k is in the reciprocal axes of the conventional cell.", "The bands' curvature at r²SCAN's least direct gap suggests an exciton with a radius of 22 Å, too wide for the equation's k-meshes, so the equation wasn't tried. The Wannier–Mott model stands in, with r²SCAN's masses and an electronic permittivity of 6.07 by perturbation theory. It gives a binding energy of 0.05 eV. The exciton's brightness isn't calculated.", "Optical gap: 2.94 eV, with a numerical error of about 0.08 eV.", "Spin–orbit coupling changes r²SCAN's gap by under 0.02 eV, which isn't included."], "on_the_method": {"caveats": ["The bands' curvature at r²SCAN's least direct gap suggests an exciton with a radius of 22 Å, too wide for the equation's k-meshes, so the equation wasn't tried. The Wannier–Mott model stands in, with r²SCAN's masses and an electronic permittivity of 6.07 by perturbation theory. It gives a binding energy of 0.05 eV."], "uncertainty_of_the_calculation": {"optical gap": "0.08 eV"}}}, "run_times": {"this_calculation": ["G₀W₀@r²SCAN quasiparticle energies with their ground state, 6 runs (7 atoms): from 8 s (4 k-points, 399 bands, 100 eV screening cutoff) to 39 s (4 k-points, 1,568 bands, 260 eV screening cutoff) on 4 vCPUs (AMD EPYC), summing to 1.9 min.", "r²SCAN single point with band energies, 2 runs (7 atoms): 4 s (4×4×4 k-mesh, bands at 4 k-points) and 10 s (245 k-points, bands at 53 k-points) on 4 vCPUs (AMD EPYC).", "r²SCAN DFPT permittivity and Born charges with their ground state (7 atoms, 128 k-points, 128-point k-mesh for the field's response in a reduced basis, 960-point k-mesh for the sum of the electric susceptibility): 49 s on 16 vCPUs (AMD EPYC).", "r²SCAN+SOC single point with band energies (7 atoms, 4×4×4 k-mesh, with a search for the band edges over many further k-points): 8 s on 16 vCPUs (AMD EPYC).", "Together these used 24 vCPU-minutes."]}}